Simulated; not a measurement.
{"formula": "La2Ru2Cu", "space_group": "Immm", "property": "electric field gradients and quadrupole couplings", "method": {"name": "r²SCAN", "program": "dft", "known_error": "In our tests on 74 crystals, 83 quadrupole couplings of various elements lay typically 10% from the measured ones, and within 25% four times in five, though small ones can be far off."}, "notes": ["The gradients are for atoms at rest. Vzz is the tensor's principal value of largest size. A coupling is the size of eQVzz/h, for the isotope's tabulated quadrupole moment Q (Stone, IAEA, INDC(NDS)-0833, 2021)."], "caution": "Some of these results are doubtful; see the notes after them.", "values": {"sites": {"La": {"Vzz_1e21_V_per_m2": 7.79, "asymmetry": 0.79, "isotope": "139La", "quadrupole_coupling_size_MHz": 38.8, "highest_NQR_line_MHz": 7.77}, "Ru": {"Vzz_1e21_V_per_m2": 6.48, "asymmetry": 0.98, "isotope": "101Ru", "quadrupole_coupling_size_MHz": 72.1, "highest_NQR_line_MHz": 19.1}, "Cu": {"Vzz_1e21_V_per_m2": 5.47, "asymmetry": 0.58, "Vzz_axis": "along c", "isotope": "63Cu", "quadrupole_coupling_size_MHz": 29.1, "highest_NQR_line_MHz": 15.3}}}, "structure": {"cell": {"a": 4.494, "b": 5.587, "c": 8.352}, "sites": [["La", "4i", 0, 0, 0.2858], ["Ru", "4g", 0, 0.2601, 0], ["Cu", "2b", 0, 0.5, 0.5]], "relaxed_in": "r²SCAN", "starting_structure": "a calculated one from the Alexandria database"}, "ground_state": {"method": "r²SCAN", "program": "dft", "energy_above_hull_meV_per_atom": 54, "magnetic_order": "none"}, "notes_on_the_results": {"notes": ["By Löwdin's projections, Cu's d orbitals hold 9.69 electrons, and dxy + dx²−y² − (dxz + dyz)/2 − dz² is −0.08, with z along the axis of Vzz. These counts move charge from anions to cations, so they compare only between sites with like neighbours, and to about 0.03 electron. A positive imbalance makes Vzz more positive, but uneven p orbitals, which aren't counted, often outweigh it.", "At La and Ru, a coarser mesh of k-points may change the gradient by up to a quarter, or by 0.04 × 10²¹ V/m² where it is small.", "Where the asymmetry is near 1, Vzz's sign and axis say little.", "The remaining notes are on the crystal's structure and ground state.", "Started from a learned potential's guess instead, DFT relaxes the crystal into another form, with space group Immm and 21.50 Å³ per atom, which is 15 meV per atom lower, and which the energy above the hull doesn't count."]}, "run_times": {"this_property": ["r²SCAN single point with electric field gradients (5 atoms, 3,888 k-points): 15 s on 16 vCPUs (AMD EPYC).", "r²SCAN single point with electric field gradients (5 atoms, 1,728 k-points): 31 s on 4 vCPUs (Intel Xeon).", "r²SCAN single point (5 atoms, 864 k-points): 20 s on 4 vCPUs (AMD EPYC).", "Together these used 7.4 vCPU-minutes."]}}